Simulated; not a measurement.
{"formula": "NiF2", "space_group": "P4_2/mnm", "property": "relaxed structure and ground state", "method": {"name": "rev-vdW-DF2", "program": "VASP 6.6.1", "in_general": "The crystal is relaxed with density functional theory in VASP, a plane-wave PAW code, using rev-vdW-DF2, a nonlocal van der Waals functional, with spin. DFT starts from a learned potential's guess (PET-MAD or PET-OMat) where that lies near the starting structure, and from the starting structure too where the guess goes far. A few collinear magnetic orders are tried wherever a moment survives, and the relaxation keeps the starting symmetry unless such an order lowers it. All this is at 0 K, for perfectly ordered crystals, without zero-point energy, spin–orbit coupling or a Hubbard U. VASP gives the energies, forces and stresses, and our own optimiser moves the atoms and the cell, with the stress corrected for the finite cutoff.", "caveats": ["This functional's exchange is a GGA's, which makes a magnetic insulator's gap far too narrow, or closes it. In our test rev-vdW-DF2 gave NiCl₂ 1.0 eV, where HSE06 gave 4.2."]}, "notes": ["This functional's exchange is a GGA's, which makes a magnetic insulator's gap far too narrow, or closes it. In our test rev-vdW-DF2 gave NiCl₂ 1.0 eV, where HSE06 gave 4.2."], "structure": {"cell": {"a": 4.67, "c": 3.084}, "sites": [["Ni", "2a", 0, 0, 0], ["F", "4f", 0.303, 0.303, 0]], "relaxed_in": "rev-vdW-DF2", "starting_structure": "a measured one from the Crystallography Open Database", "before_relaxation": {"space_group": "P4_2/mnm", "cell": {"a": 4.65, "c": 3.084}, "sites": [["Ni", "2a", 0, 0, 0], ["F", "4f", 0.3036, 0.3036, 0]]}}, "values": {"volume_Å3_per_atom": 11.21, "density_g_per_cm3": 4.77, "formation_energy_eV_per_atom": -1.768, "band_gap_eV": 1.22, "least_direct_gap_eV": 1.27, "magnetic_order": "antiferromagnetic", "net_spin_moment_μB_per_formula_unit": 0.0, "largest_atomic_spin_moment_μB": 1.59}, "measured": ["Measured at an unlisted temperature: a = 4.650 Å and c = 3.084 Å (Costa et al., Acta Crystallographica B, 1993; COD 2100985). The relaxed volume is 0.9% larger. In the measured cell, the relaxed fractional coordinates put every atom within 0.01 Å of its measured place."], "notes_on_the_results": {"notes": ["Relaxed NiF₂: space group P4_2/mnm, 6 atoms in the primitive cell, 11.21 Å³ per atom, 4.77 g/cm³", "Neighbours: Ni has 6 F (2 at 2.00 and 4 at 2.02 Å) [NiF₆ octahedron, angles 80 to 100°]. F has 3 Ni (1 at 2.00 and 2 at 2.02 Å). The shortest Ni–Ni distance is 3.08 Å.", "Formation energy: −1.768 eV per atom, from ferromagnetic fcc Ni (space group Fm-3m) and F₂ molecules.", "Magnetism: antiferromagnetic, with no net moment. Spins are parallel out to 3.08 Å, and opposed in all of the Ni–Ni pairs at 3.64 Å and in none at 4.67 Å. The spins form alternating (100) layers, 2.3 Å apart. The moments within atomic spheres, whose radii are about 0.4 of each atom's shortest bond and so grow with it, are Ni ±1.59, F ±0.05 μB.", "This is the lowest state found from ten collinear starts. On the structure relaxed from parallel spins, rougher runs with fewer k-points give the states these energies in meV per Ni, by the share of Ni–Ni pairs that are opposed: this order (none at 3.11 Å, all at 3.64 Å and none at 4.66 Å), −64; half at 3.11 Å, 3/4 at 3.64 Å and none at 4.66 Å, −53; all at 3.11 Å, half at 3.64 Å and half at 4.66 Å, −43; all at 3.11 Å, half at 3.64 Å and none at 4.66 Å, −41; parallel, 0. With each relaxed and with the full k-points, this state lies 65 meV per Ni below parallel spins. The list leaves out further states, from −40 up.", "Band gap (rev-vdW-DF2): 1.22 eV, indirect, from Γ to M. The least direct gap is 1.27 eV, at M."]}, "run_times": {"this_calculation": ["VASP, rev-vdW-DF2 single point, 13 runs: from 15 s (6 atoms, 175 k-points, light settings) to 2.0 min (12 atoms, 64 k-points, spin-polarised, light settings) on 16 vCPUs, summing to 12 min.", "VASP, rev-vdW-DF2 single point, 2 runs (24 atoms, 32 k-points, spin-polarised, light settings): 95 s to 2.9 min each on 32 vCPUs.", "The learned potential PET-OMat, finite-difference Hessian to precondition DFT's relaxation, 2 runs (6 atoms): 6 to 10 s each on 4 vCPUs (AMD EPYC).", "VASP, rev-vdW-DF2 relaxation, 2 runs (6 atoms, spin-polarised, 3 steps): 93 s (72 k-points) and 95 s (128 k-points) on 16 vCPUs (AMD EPYC).", "VASP, rev-vdW-DF2 single point with band energies (6 atoms, 300 k-points, bands at 197 k-points, spin-polarised): 1.9 min on 16 vCPUs (Intel Xeon).", "Together these used 6.9 vCPU-hours."]}}